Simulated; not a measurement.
{"formula": "HfCuZn4", "space_group": "P4/mmm", "property": "Bader charges", "method": {"name": "r²SCAN, with Bader's analysis of the density", "program": "our DFT code", "known_error": "In our tests on over 100 crystals, our DFT code's and VASP's mean charges of an element differed by 0.01 e in the median, and by about 0.3 e at most, in perchlorates, where our DFT code's match a calculation with all the electrons."}, "notes": ["Sites are numbered by element in the order of the structure's list, and are given only where an element's atoms differ by 0.05 e or more.", "A Bader charge is not an oxidation state: in a salt it's usually smaller, and in an alloy it also counts how the atoms share the space.", "Our own script averages the atoms' charges, and gives any maximum of the density on a bond between two like atoms of a non-metal or metalloid to those atoms.", "Electrons between the atoms, as in an electride, count as an atom's unless the density has a maximum there.", "The values leave out spin–orbit coupling."], "structure": {"cell": {"a": 2.984, "c": 9.865}, "sites": [["Hf", "1a", 0, 0, 0], ["Cu", "1d", 0.5, 0.5, 0.5], ["Zn", "2g", 0, 0, 0.3563], ["Zn", "2h", 0.5, 0.5, 0.1991]], "relaxed_in": "r²SCAN", "starting_structure": "a calculated one from the Alexandria database"}, "values": {"mean_charges_e": {"Hf": 0.94, "Cu": -0.2, "Zn": -0.19}, "charges_of_unlike_sites_e": {"Zn1": 0.07, "Zn2": -0.45}, "mean_basin_volumes_Å3": {"Hf": 16.4, "Cu": 13.1, "Zn": 14.6}}, "ground_state": {"method": "r²SCAN", "program": "our DFT code", "energy_above_hull_meV_per_atom": 78, "magnetic_order": "none"}, "run_times": {"this_property": ["Our DFT code, r²SCAN single point with Bader charges (6 atoms, 972 k-points): 24 s on 4 vCPUs (AMD EPYC)."]}}